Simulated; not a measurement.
{"formula": "Mn2Pd5Cu", "space_group": "I4/mmm", "property": "relaxed structure and formation energy", "method": {"name": "r²SCAN", "program": "dft", "known_error": "On magnetic metals in our tests, it missed measured formation enthalpies by 0.08 eV per atom and volumes by 2% on average. Its competing phases and elements may have used any of our builds. Put on one zero, their energies agreed within 0.13 meV per atom in nine of ten, but about one magnetic run in fifty ended in another state."}, "notes": ["A learned potential took the relaxation's first steps, and DFT finished it. No distortion of lower symmetry was looked for, except any that an order of spins or orbitals brings, so the crystal may be unstable against one.", "The hull is built from a list of measured and predicted phases of these elements, in the same method. Most of those were relaxed by a learned potential and then loosely by DFT, which in a few left the potential's cell as it was.", "In our tests the cohesive energies of 22 transition metals missed by 0.4 eV per atom on average, and a compound carries its elements' errors in proportion.", "The states at the Fermi level are averaged over about 0.1 eV.", "A label such as Pd1 counts that element's sites, in the structure's order.", "The formation energy is relative to antiferromagnetic δ-Mn (lower in r²SCAN than its usual form), fcc Pd (ferromagnetic in r²SCAN, unlike the real metal; the moments lower that metal by about 10 meV per Pd atom) and fcc Cu.", "Our list of phases has no other structure of this formula, so none was compared.", "r²SCAN can give a metal moments that are too large, or that the real one lacks, and can choose the wrong order."], "structure": {"cell": {"a": 5.54, "c": 7.522}, "sites": [["Mn", "4c", 0, 0.5, 0], ["Pd", "2a", 0, 0, 0], ["Pd", "8f", 0.25, 0.25, 0.25], ["Cu", "2b", 0, 0, 0.5]], "relaxed_in": "r²SCAN", "before_relaxation": {"source": "a calculated one from the Alexandria database", "space_group": "I4/mmm", "cell": {"a": 5.603, "c": 7.542}, "sites": [["Mn", "4c", 0, 0.5, 0], ["Pd", "2a", 0, 0, 0], ["Pd", "8f", 0.25, 0.25, 0.25], ["Cu", "2b", 0, 0, 0.5]]}}, "values": {"formation_energy_eV_per_atom": -0.354, "energy_above_hull_meV_per_atom": 21, "cohesive_energy_eV_per_atom": 4.21, "band_gap_eV": 0.0, "states_at_fermi_level_per_eV_per_atom": 0.53, "unenhanced_sommerfeld_coefficient_mJ_per_K2_per_mol_of_atoms": 1.24, "density_g_per_cm3": 10.15, "volume_Å3_per_atom": 14.43, "magnetic_order": "ferromagnetic", "kind_of_order_is_decided_in_this_method": true, "net_moment_μB_per_formula_unit": 9.24, "dimensions_of_bonding": 3, "is_polar": false, "nearest_neighbours_Å": {"Mn–Pd": 2.72, "Pd–Cu": 2.72, "Pd–Pd": 2.72}, "neighbours": {"Mn": "10 Pd (8 at 2.72 and 2 at 2.77 Å) and 2 Cu at 2.77 Å [cuboctahedron]", "Pd1": "8 Pd at 2.72 Å and 4 Mn at 2.77 Å [cuboctahedron]", "Pd2": "4 Mn at 2.72 Å, 6 Pd (2 at 2.72 and 4 at 2.77 Å) and 2 Cu at 2.72 Å [cuboctahedron]", "Cu": "8 Pd at 2.72 Å and 4 Mn at 2.77 Å [cuboctahedron]"}, "shortest_distances_of_other_pairs_Å": {"Mn–Mn": 3.76}, "lowest_mixture_of_other_formulas": [{"formula": "MnPd2", "space_group": "Pnma", "share_of_atoms": 0.6, "formation_energy_eV_per_atom": -0.454, "structure_is_from": "the Materials Project"}, {"formula": "MnPd6Cu5", "space_group": "P2/m", "share_of_atoms": 0.3, "formation_energy_eV_per_atom": -0.217, "structure_is_from": "OQMD"}, {"formula": "MnPd3", "space_group": "I4/mmm", "share_of_atoms": 0.1, "formation_energy_eV_per_atom": -0.364, "structure_is_from": "the Materials Project"}], "energy_above_that_mixture_meV_per_atom": 21}, "notes_on_the_results": {"notes": ["The relaxed crystal is itself among the listed phases, one from Alexandria."]}, "run_times": {"relaxation_and_ground_state": ["The learned potential PET-OMat, first guess at the structure, which DFT may not use (8 atoms): 8 s on 4 vCPUs (AMD EPYC).", "r²SCAN single point, 11 runs (spin-polarised): from 6 s (8 atoms, 75 k-points) to 2.2 min (32 atoms, 96 k-points, light settings) on 4 vCPUs, summing to 8.1 min.", "r²SCAN single point, 2 runs (16 atoms, 192 k-points, spin-polarised, light settings): 12 to 20 s each on 16 vCPUs (Intel Xeon).", "r²SCAN single point (32 atoms, 256 k-points, spin-polarised): 6 s on one H100 GPU.", "r²SCAN relaxation (8 atoms, 7×7×7 k-mesh, spin-polarised, 6 steps): 16 s on 4 vCPUs (Intel Xeon 6975P-C).", "r²SCAN relaxation, 2 runs (spin-polarised): 70 s (16 atoms, 392 k-points, 6 steps) and 1.8 min (32 atoms, 256 k-points, 4 steps) on 16 vCPUs.", "r²SCAN single point with band energies (8 atoms, 1,024 k-points, bands at 163 k-points, spin-polarised): 46 s on 4 vCPUs (Intel Xeon 6975P-C).", "Together these used 93 vCPU-minutes and 6 s of an H100."]}}